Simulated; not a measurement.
{"formula": "Ba4InPu3O12", "space_group": "P-1", "property": "orbital make-up of the electronic states", "method": {"name": "r²SCAN+U (U = 1 eV on Pu), with Löwdin's projections of the states", "program": "dft", "known_error": "We haven't tested it with a U on an f shell, and without a U another choice of orbitals often changes a share by 10 to 60% of itself, and typically moves a centre by 0.1 eV, or by 0.3 for an early metal's d and 0.7 for a metal's p."}, "notes": ["The DFT code projects the states on free atoms' orbitals, made orthogonal by Löwdin's method, and our own script averages over energy, so counts and shares are approximate.", "A shell's centre is the mean energy of the middle 80% of its filled states, over all its element's atoms, and its marks are the means around their 10% and 90% points. Its count includes its share of the bonds, so a formally empty shell has one too.", "What a shell has below the lowest energy that is counted, as in the 2s bands of N, O and F, is left out, so its count can be short.", "Energies are from the valence-band top, and states are counted down to −12 eV, or −17 for Ba 5p and In 5s. A shell may have gaps between its marks, so its centre is a mean and needn't be a level. Weight in a distant band can pull a mark far out, and the centre too.", "The U lowers the filled states of the shell that it acts on and raises the empty ones, so these figures depend on its size.", "In reality the 5f states of Pu are much changed by spin–orbit coupling and by correlation, which are left out, so their figures are only a rough guide.", "The shares of the highest filled and the lowest empty state are means over any states that are degenerate with them. Those within 0.3 eV can differ, since a flatter band nearby can outweigh that state.", "The rest of the states lies in shells that aren't named, such as most elements' outer s, or in no orbital, as between the atoms. Most metals' empty p shells aren't projected on, so their neighbours' counts and shares take in part of that weight.", "The empty d shell of Ba is projected on for the shares, and not for the counts.", "The d shells of Ba and Pu are wide enough to take in part of the neighbours' states, so their weight in the filled states can be too high.", "These states are calculated without spin–orbit coupling, which would split Ba 5p and In 5p.", "The remaining notes are on the crystal's structure and ground state.", "The crystal's structure is within 0.1 Å of space group I4/m.", "With spin–orbit coupling a gap in r²SCAN+U is usually too narrow, so it needn't be nearer the real one than the gap without.", "r²SCAN+U can choose the wrong magnetic order, or give one to a crystal that really has none.", "With a U, an order of the f orbitals can distort a crystal far more than it really does."], "caution": "The crystal's structure or ground state is in some doubt; see the notes after the results.", "structure": {"cell": {"a": 7.496, "b": 7.515, "c": 7.522, "alpha": 109.93, "beta": 109.9, "gamma": 108.47}, "sites": [["Ba", "1a", 0, 0, 0], ["Ba", "1e", 0.5, 0.5, 0], ["Ba", "1f", 0.5, 0, 0.5], ["Ba", "1g", 0, 0.5, 0.5], ["In", "1b", 0, 0, 0.5], ["Pu", "1c", 0, 0.5, 0], ["Pu", "1d", 0.5, 0, 0], ["Pu", "1h", 0.5, 0.5, 0.5], ["O", "2i", 0.0389, 0.2564, 0.7994], ["O", "2i", 0.2429, 0.5442, 0.2892], ["O", "2i", 0.2471, 0.7414, 0.9991], ["O", "2i", 0.2478, 0.9583, 0.7073], ["O", "2i", 0.2502, 0.2494, 0.5004], ["O", "2i", 0.4526, 0.2518, 0.2018]], "relaxed_in": "r²SCAN+U (U = 1 eV on Pu)", "starting_structure": "a calculated one from the Alexandria database"}, "values": {"filled_shells": {"Ba 5p": {"electrons_per_atom": 5.9, "centre_eV": -11.94, "lower_mark_eV": -12.2, "upper_mark_eV": -11.3}, "In 5s": {"electrons_per_atom": 0.6, "centre_eV": -5.44, "lower_mark_eV": -10.4, "upper_mark_eV": -4.1}, "In 5p": {"electrons_per_atom": 0.8, "centre_eV": -3.61, "lower_mark_eV": -4.9, "upper_mark_eV": -2.3}, "Pu 6d": {"electrons_per_atom": 1.5, "centre_eV": -3.59, "lower_mark_eV": -4.8, "upper_mark_eV": -2.3}, "Pu 5f": {"electrons_per_atom": 4.8, "centre_eV": -1.53, "lower_mark_eV": -3.4, "upper_mark_eV": -0.1}, "O 2p": {"electrons_per_atom": 4.9, "centre_eV": -2.68, "lower_mark_eV": -4.2, "upper_mark_eV": -1.4}}, "shares_within_0.3_eV_of_the_valence_band_top_percent": {"Pu 5f": 72, "O 2p": 23, "Ba 5d": 1, "Pu 6d": 1, "the rest": 3}, "shares_within_0.3_eV_of_the_conduction_band_bottom_percent": {"Pu 5f": 95, "O 2p": 3, "Ba 5d": 1, "the rest": 1}, "shares_of_the_highest_filled_state_percent": {"Pu 5f": 69, "O 2p": 26, "In 5s": 1, "the rest": 3}, "shares_of_the_lowest_empty_state_percent": {"Pu 5f": 98, "Ba 5d": 1, "O 2p": 1, "the rest": 1}, "other_spins_edge_below_the_valence_band_top_eV": 0.06, "other_spins_edge_above_the_conduction_band_bottom_eV": 0.43, "top_and_bottom_have_opposite_spins": true}, "ground_state": {"method": "r²SCAN+U", "program": "dft", "energy_above_hull_meV_per_atom": 19, "magnetic_order": "ferrimagnetic", "kind_of_order_is_decided_in_this_method": false}, "notes_on_the_results": {"notes": ["The highest energy at which Ba 5p holds most of the states is −11.67 eV, and the next band begins 5.75 eV above that.", "The remaining notes are on the crystal's structure and ground state.", "The crystal's relaxation began in space group Im-3m with 20 atoms in the primitive cell, and didn't keep that symmetry.", "The ground state's moments on plutonium are the spins alone, without the orbital moments that spin–orbit coupling brings. The real moments on plutonium, and their order, may be quite different, or they may vanish.", "The magnetic order is undecided, since most of the net moment is that of Pu spins, alone or in chains or layers, on which the other spins' couplings largely cancel, and no order was obtained that differs only in that these alternate.", "Against the structure on which the magnetic orders were first compared, the lowest one's relaxation shifts atoms by up to 0.41 Å.", "The electrons with a U may settle in several states, and this is the lowest that a search found in this cell."]}, "run_times": {"this_property": ["r²SCAN+U single point with density of states, 2 runs (40 atoms, 48 k-points, 320-point k-mesh for the density of states, spin-polarised): 41 to 51 min each on 16 vCPUs (Intel Xeon).", "Of these, the runs added for the analysis of the shells (methods run: r²SCAN+U) used 14 vCPU-hours.", "Of these, the runs added for the analysis of the band edges (methods run: r²SCAN+U) used 11 vCPU-hours.", "A calculation may also rest on runs that weren't added for it."]}}